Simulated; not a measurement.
{"formula": "CuAuO2", "space_group": "I4_122", "property": "plasma frequency and Fermi velocity", "method": {"name": "r²SCAN", "program": "The DFT code and BoltzTraP2 26.3.1", "known_error": "In our tests on 28 metals, its plasma frequencies missed the measured ones by 13% in the median and were mostly too high, most of all in the magnets Fe and FeSn, at 1.7 and 2.6 times the measured."}, "notes": ["BoltzTraP2 interpolated the bands from 180 irreducible k-points. The sums over the Fermi surface are at 300 K, without spin–orbit coupling. The plasma frequency is Drude's, unscreened. All electrons are taken to have one mean free path λ, which isn't calculated. Correlations that make electrons heavier are left out.", "These are the figures of the magnetic order that is given, and can change much with that order.", "The remaining notes are on the crystal's structure and ground state.", "r²SCAN binds monovalent Cu in oxides too weakly against divalent Cu and the metal, by about 0.1 eV for each Cu atom in our test against measurement. So it makes Cu₂O unstable against CuO and Cu, though the real one is stable.", "Without a U, r²SCAN can turn an insulating oxide or halide with moments into a metal.", "r²SCAN can give a metal moments that are too large, or that the real one lacks, and can choose the wrong order."], "caution": "The crystal's structure or ground state is in some doubt; see the notes after the results.", "values": {"plasma_frequency_eV": 2.22, "rms_fermi_velocity_1e5_m_per_s": 2.58, "resistivity_times_mean_free_path_1e-16_ohm_m2": 27.9, "lowest_plasma_frequency_eV": 2.13, "highest_plasma_frequency_eV": 2.38, "resistivity_times_mean_free_path_along_best_axis_1e-16_ohm_m2": 25.1, "resistivity_times_mean_free_path_along_worst_axis_1e-16_ohm_m2": 29.5, "spin_polarisation_of_current_percent": -70}, "structure": {"cell": {"a": 4.386, "c": 10.628}, "sites": [["Cu", "4a", 0, 0, 0], ["Au", "4b", 0, 0, 0.5], ["O", "8f", 0.2273, 0.25, 0.125]], "relaxed_in": "r²SCAN", "starting_structure": "a calculated one from the Alexandria database"}, "ground_state": {"method": "r²SCAN", "program": "dft", "energy_above_hull_meV_per_atom": 152, "magnetic_order": "ferrimagnetic", "kind_of_order_is_decided_in_this_method": false}, "notes_on_the_results": {"notes": ["The plasma frequency is 2.13 eV in the ab plane and 2.38 along c, with a root mean square of 2.22.", "The resistivity times λ is 29.5 × 10⁻¹⁶ Ω m² in the ab plane and 25.1 along c, with a harmonic mean of 27.9.", "The mean plasma frequency is 0.86 eV for the majority spin and 2.04 eV for the minority spin, which add in squares. In these sums the two spins have 0.12 and 0.24 states per eV and atom, with root-mean-square velocities of 1.72 and 2.93 × 10⁵ m/s. With one relaxation time, the current's spin polarisation is 70%, in favour of the minority spin.", "The remaining notes are on the crystal's structure and ground state.", "The crystal lies 152 meV per atom above another structure of this formula, one built by analogy with a form of AgCuO₂, in space group P6_3/mmc."]}, "run_times": {"this_property": ["r²SCAN single point with band energies, 3 runs (8 atoms, 1,024 k-points, spin-polarised): from 21 s (bands at 89 k-points) to 26 s (bands at 320 k-points) on 16 vCPUs (Intel Xeon), summing to 71 s.", "BoltzTraP2, band interpolation and Boltzmann transport, 2 runs (8 atoms, 7 bands): 4 s (180 irreducible k-points) and 5 s (89 irreducible k-points) on 4 vCPUs (AMD EPYC).", "Together these used 20 vCPU-minutes."]}}